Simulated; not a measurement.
{"formula": "CaCO3", "space_group": "C2/c", "property": "band gap", "method": {"name": "HSE06, without phonons or spin–orbit coupling, but for the values that name the coupling", "program": "dft"}, "notes": ["HSE06's band edges were sought on its k-mesh, at points where the ground state's bands lie at or near their edges, and where its own levels pointed to a narrower gap. So a place that symmetry doesn't fix is usually taken from those bands, and is only rough.", "Coordinates of k are in the reciprocal axes of the conventional cell."], "structure": {"cell": {"a": 12.323, "b": 7.181, "c": 9.389, "beta": 115.38}, "sites": [["Ca", "4c", 0.25, 0.25, 0], ["Ca", "8f", 0.0745, 0.2276, 0.4989], ["C", "4e", 0, 0.549, 0.25], ["C", "8f", 0.1907, 0.1026, 0.2658], ["O", "4e", 0, 0.37, 0.25], ["O", "8f", 0.0452, 0.3643, 0.8831], ["O", "8f", 0.1003, 0.0555, 0.1386], ["O", "8f", 0.1984, 0.0601, 0.4032], ["O", "8f", 0.2237, 0.3047, 0.7437]], "relaxed_in": "r²SCAN", "starting_structure": "a calculated one from the Materials Project"}, "values": {"band_gap_eV": 7.07, "gap_type": "indirect", "valence_top_at": "near k = (1, 0.25, 0)", "conduction_bottom_at": "Γ", "least_direct_gap_eV": 7.11, "least_direct_gap_at": "Γ", "band_gap_with_spin_orbit_eV": 7.06}, "ground_state": {"method": "r²SCAN", "program": "dft", "energy_above_hull_meV_per_atom": 7, "band_gap_eV": 5.8, "magnetic_order": "none"}, "notes_on_the_results": {"notes": ["The gap with spin–orbit coupling is HSE06's, less the 0.01 eV that the coupling takes from the gap in r²SCAN on this structure.", "The remaining notes are on the crystal's structure and ground state.", "The crystal lies 7 meV per atom above another structure of this formula, a measured one (COD 9000965) in space group R-3c."], "on_the_method": {"known_error": "In our tests on 19 crystals other than halides to which it gave over 6 eV, HSE06 missed the measured gap, mostly an edge of absorption, by 0.65 eV on average, and was usually too narrow."}}, "run_times": {"this_property": ["HSE06 single point with band energies (30 atoms, 16 k-points, bands at 4 k-points): 27 s on 16 vCPUs (AMD EPYC).", "r²SCAN+SOC single point with band energies (30 atoms, 24 k-points, with a search for the band edges over many further k-points): 36 s on 16 vCPUs (AMD EPYC).", "Together these used 17 vCPU-minutes.", "Of these, the runs added for a study of the band edges with spin–orbit coupling (methods run: r²SCAN+SOC) used 9.6 vCPU-minutes.", "A calculation may also rest on runs that weren't added for it."]}}